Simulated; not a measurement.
{"formula": "Ag2ZnGeS4", "space_group": "I-4", "property": "point defect", "of": {"defect": "Al on Ge's site"}, "method": {"name": "HSE06 supercell at one k-point, with the atoms held where r²SCAN left them after a search in PBEsol, and corrected for its size", "program": "VASP 6.6.1, with our DFT code for the band gap and the permittivities, and pydefect 0.10.1 for the correction", "known_error": "Only two deep acceptors' levels were checked, which were 0.06 and 0.13 eV deeper than measured."}, "notes": ["Charges from +3 to −1 were calculated, in a supercell of 48 atoms whose images lie 10.5 Å apart. There, at one mean-value k-point, away from Γ, VASP relaxed 15 defect structures with PBEsol, and then, with r²SCAN, the best at each charge that the defect held. A relaxation stops, often at its first step in the second functional, once it is predicted to gain under 4 meV more in the first or 8 meV in the second, and that gain is counted. One that runs out of steps may have up to 50 meV left. The size correction (after Kumagai and Oba) uses a static permittivity of 9.1 to 9.2 by axis.", "Only the nearest neighbours are listed, so longer bonds may be left out.", "The remaining notes are on the crystal's structure and ground state.", "r²SCAN puts Cu's and Ag's filled d levels too high, so such a compound's gap is typically 0.6 to 1.1 eV too narrow, and can close."], "caution": "Some of these results are doubtful; see the notes after them.", "values": {"host_band_gap_eV": 2.16, "stable_charges": [0, -1], "transition_levels": [{"charges": "0/-1", "above_valence_band_eV": null, "below_conduction_band_eV": null}]}, "structure": {"cell": {"a": 5.743, "c": 10.414}, "sites": [["Ag", "2a", 0, 0, 0], ["Ag", "2c", 0, 0.5, 0.25], ["Zn", "2b", 0, 0, 0.5], ["Ge", "2d", 0, 0.5, 0.75], ["S", "8g", 0.2101, 0.2598, 0.6275]], "relaxed_in": "r²SCAN", "starting_structure": "a calculated one from the Materials Project"}, "ground_state": {"method": "r²SCAN", "program": "our DFT code", "energy_above_hull_meV_per_atom": 0, "magnetic_order": "none"}, "notes_on_the_results": {"notes": ["VASP then ran HSE06 on three of the defect's structures and on the perfect cell, with the atoms held. Those are the states that were stable in r²SCAN or might become so, and the hybrid hasn't tested any other charge. The valence-band top is the perfect cell's highest level, moved by r²SCAN's step from its k-point to the true top, and the gap of 2.2 eV is HSE06's by our DFT code.", "A carrier is widely spread in the hybrid. In so small a cell its exchange with itself and the size correction then make its level too deep, so that isn't settled. In our tests such acceptors came out 0.15 to 0.35 eV deeper than measured.", "As the Fermi level rises through the gap, the defect's charge goes from 0 to −1. (0/−1) isn't settled, and came out 0.27 eV above the valence-band top and 1.88 eV below the conduction-band bottom. No positive state was found to be stable in the gap (though the crossing (+1/0) lies only 0.19 eV inside the valence band).", "Counting from the valence-band top, the study from r²SCAN's energies, in the same gap, has (0/−1) shallow, about 0.12 eV from the valence-band top by a hydrogen-like model.", "At a charge of −1, it has 4 S at 2.24 Å, where Ge had 4 S at 2.23 Å. At a charge of 0, with one unpaired electron, it has 4 S at 2.25 Å, where Ge had 4 S at 2.23 Å.", "At a charge of 0 a carrier has a wide orbital, which in so small a cell gains up to 0.13 eV too much by exchange with itself, so it may be bound that much less."]}, "run_times": {"this_property": ["Our DFT code, r²SCAN single point (8 atoms, 4×4×4 k-mesh): 9 s on 4 vCPUs (Intel Xeon Platinum 8375C).", "Our DFT code, HSE06 single point with band energies (8 atoms, 5×5×5 k-mesh, bands at 2 k-points): 73 s on 16 vCPUs (AMD EPYC).", "Our DFT code, r²SCAN single point with band energies (8 atoms, 5×5×5 k-mesh, bands at 4 k-points): 8 s on 4 vCPUs (AMD EPYC).", "Our DFT code, r²SCAN DFPT Γ-point phonons, permittivity and Born charges with their ground state (8 atoms, 128 k-points, further k-points of its own for the field's response): 2.9 min on 4 vCPUs (Intel Xeon Platinum 8375C).", "pydefect, finite-size charge corrections, 22 runs: 2 to 3 s each on 4 vCPUs, summing to 50 s.", "Its runs, timed or not, include those on the perfect crystal, and the semilocal search for the defect's structures."]}}